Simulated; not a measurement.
{"material": "amorphous SiO₂/largely crystalline HfO₂ with an oxide layer of 75% Mg and 25% Ga", "family": "dipole layers between amorphous silica and largely crystalline hafnia", "design": {"dopant": "Ga", "codopant": "Mg", "share": 75}, "added_cations_1e14_per_cm2": {"Ga": 1.81, "Mg": 5.44}, "method": "Learned potentials made this structure. NEP89 quenched the two films, and PET-MAD relaxed them, and then, with every mass set to 25 u, melted the middle of the stack at 5000 K, held it at 3200 K for 4.5 ps, cooled it to 1400 K in 9 ps and then to 100 K, and relaxed it. r²SCAN at 500 eV (PAW, Γ point, dipole correction) then relaxed it for up to 12 steps, towards 0.12 eV/Å. Atoms tagged 0 stayed where the potentials put them, and those tagged 2 moved as one body. The undoped stacks' and crystalline oxides' values were calculated beforehand in the DFT code, with the same PAW files. A threshold shift is the vacuum step of a blank, which is the same stack with a layer of HfO₂, less this stack's.", "check_against_measurements": "This method missed its check: for six elements, differences between mean shifts were 0.32 V off, where 0.25 was allowed and predicting no change gives 0.44. That supports a large change's direction, and not its size. The other quantities are unchecked. No measured shift was compared for Ga.", "limits": "There is no silicon channel, gate metal or fixed charge, and the layer was put at the interface by hand. The potentials have no explicit long-range electrostatics. PET-MAD's energies favour large dipoles more than r²SCAN's do, so it probably exaggerates differences between layers. The slab's free faces can set its gap. The melt's height is fixed by an assumed volume for each oxide, which the added thickness mostly repeats.", "note": "This is one small glass. Its step scatters from glass to glass by 0.6 to 1.2 V, depending on the layer, so only the mean of many is a prediction. A state's shares are as the DFT code divides it among the atoms, and another division would give other shares.", "zero_of_the_shifts": "The blank only adds HfO₂ to HfO₂, which should shift nothing, yet its vacuum step lies 0.26 ± 0.05 V from that of the stack with no layer, for an unknown cause. So the zero of these shifts is unsure by about that much, and those from the blank were mostly more negative than the measured ones. This layer's mean shift is negative from the blank and positive from the stack with no layer, so the calculation doesn't show which way it moves a threshold.", "threshold_shift_of_all_cells_V": {"mean": -0.257, "standard_error": 0.077, "cells": 128, "mean_from_the_stack_with_no_layer": 0.007}, "r2SCAN": {"vacuum_step_hafnia_less_silica_eV": -0.958, "slab_gap_eV": 4.339, "highest_filled_state_shares": {"O": 0.95, "Si": 0.0, "Hf": 0.04, "Ga": 0.0, "Mg": 0.01}, "lowest_empty_state_shares": {"O": 0.58, "Si": 0.04, "Hf": 0.19, "Ga": 0.04, "Mg": 0.15}, "threshold_shift_V": -0.627, "largest_force_left_eV_per_angstrom": 0.102, "dopants": {"Ga": {"effective_coordination_number": 3.99, "oxygen_bond_angstrom": 1.856, "share_of_its_oxygens_on_Si": 0.12, "share_of_its_oxygens_on_Hf": 0.75}, "Mg": {"effective_coordination_number": 3.77, "oxygen_bond_angstrom": 1.995, "share_of_its_oxygens_on_Si": 0.72, "share_of_its_oxygens_on_Hf": 0.44}}, "Si_O_Si_bridges": 41, "oxygens_on_one_Si": 15, "O_O_bonds": 0}, "structure_from_the_learned_potentials": {"cell_angstrom": [10.5, 10.5, 28.0], "elements": "O O Si O O O O Si O O O Si O O O Si O Si Si O O O O O O O Si O Si Si O O O Si O O Si O Si O Si O O O O Si O O Si O Si O O O O Si O O Si O O Si Si O O Si Si O Si Si O O O Hf O Hf O Hf Hf Hf Hf Hf O O O O O Hf O O O O O O O Hf O Hf O Hf O Hf O O Hf O Hf O Hf O O O Hf O O O O Hf O O O O O Hf O Hf Hf O O O Hf O Hf O O O O Hf O Hf O O O O O Ga O O Ga Mg O O O O Mg O Mg Mg Mg O Mg", "tags": "01110110011110011111010011011001010100000110011000001100011110110000110111122212122222121112121122212221112212111122212212121121121111112222212111111111111111111", "positions_angstrom": [[8.967, 6.445, 8.16], [0.835, 7.854, 15.046], [1.639, 2.944, 11.887], [4.998, 6.938, 9.594], [9.405, 0.626, 8.046], [7.204, 1.199, 12.694], [9.12, 4.85, 10.228], [9.169, 3.607, 6.291], [5.308, 5.463, 5.332], [5.539, 3.316, 13.413], [6.02, 10.229, 10.853], [9.338, 1.624, 15.65], [5.351, 7.571, 12.048], [7.286, 8.563, 7.924], [1.901, 3.538, 7.573], [2.002, 0.046, 11.071], [8.606, 0.317, 10.523], [2.05, 4.312, 8.996], [9.76, 10.375, 9.443], [2.909, 9.567, 9.774], [4.008, 9.13, 7.413], [3.633, 4.744, 9.162], [6.119, 5.39, 7.765], [0.86, 5.498, 8.833], [3.062, 3.241, 12.662], [7.895, 3.628, 12.222], [3.455, 10.267, 8.408], [6.546, 5.383, 11.032], [4.112, 9.709, 15.011], [6.698, 5.622, 6.213], [3.082, 10.198, 5.251], [0.717, 0.149, 10.008], [2.336, 0.606, 7.584], [7.48, 10.429, 11.596], [7.866, 4.524, 5.866], [1.42, 1.327, 11.998], [9.377, 0.523, 6.419], [7.292, 7.122, 5.857], [1.704, 3.716, 5.97], [3.676, 7.601, 5.117], [1.979, 0.696, 5.989], [2.058, 9.261, 12.112], [6.933, 10.063, 16.549], [3.804, 6.419, 7.297], [4.608, 0.813, 8.931], [4.001, 3.782, 13.848], [3.697, 0.631, 11.389], [8.884, 2.026, 5.967], [8.414, 7.812, 8.834], [9.402, 3.874, 7.876], [4.685, 5.792, 8.488], [0.396, 0.261, 5.842], [1.776, 3.378, 10.289], [3.724, 3.014, 15.277], [2.661, 4.949, 5.407], [9.754, 5.168, 8.781], [0.123, 4.007, 5.609], [8.683, 6.225, 12.392], [6.541, 2.672, 12.331], [3.747, 5.379, 14.067], [7.839, 9.277, 12.626], [7.172, 8.71, 6.29], [8.102, 5.093, 11.437], [5.76, 2.361, 10.918], [8.358, 9.813, 5.921], [4.127, 9.036, 5.796], [3.829, 6.07, 5.714], [2.122, 2.226, 5.414], [6.128, 6.938, 10.761], [4.994, 0.985, 10.49], [5.762, 9.239, 5.624], [9.649, 8.768, 9.179], [9.227, 4.048, 17.373], [7.636, 4.568, 15.997], [2.083, 4.143, 17.309], [3.919, 9.396, 21.348], [0.417, 5.515, 22.828], [2.166, 1.559, 22.452], [7.399, 9.96, 14.498], [7.414, 4.152, 21.358], [5.82, 5.913, 18.806], [2.167, 6.812, 22.456], [9.157, 5.562, 20.876], [7.419, 7.96, 22.883], [9.155, 0.311, 20.865], [0.417, 7.957, 22.879], [3.956, 9.722, 19.08], [0.416, 4.149, 21.354], [7.437, 9.807, 19.05], [5.386, 10.053, 14.1], [9.067, 1.405, 17.233], [5.67, 8.281, 21.067], [1.936, 9.238, 17.337], [2.166, 5.561, 20.873], [7.893, 8.127, 15.072], [7.64, 8.189, 17.288], [7.414, 2.707, 22.881], [7.416, 9.398, 21.348], [9.163, 3.035, 21.064], [9.064, 5.6, 18.754], [9.166, 8.282, 21.064], [0.416, 9.397, 21.35], [7.411, 0.265, 22.822], [0.415, 4.404, 19.269], [3.716, 8.13, 17.453], [0.452, 9.54, 19.325], [9.162, 1.561, 22.45], [5.665, 3.035, 21.067], [2.078, 0.199, 18.748], [5.668, 5.564, 20.875], [3.931, 4.333, 19.145], [7.549, 7.1, 19.106], [0.425, 3.029, 17.687], [5.399, 1.931, 17.995], [3.918, 0.262, 22.821], [2.168, 3.032, 21.062], [0.417, 2.705, 22.874], [9.352, 0.079, 18.73], [5.664, 0.312, 20.863], [3.917, 7.956, 22.879], [7.342, 4.535, 19.261], [2.167, 8.282, 21.064], [0.329, 6.73, 18.207], [5.668, 6.811, 22.461], [2.598, 1.664, 17.455], [4.108, 3.316, 17.393], [5.665, 1.558, 22.451], [6.687, 5.73, 14.582], [3.83, 6.884, 19.043], [0.409, 0.264, 22.821], [5.687, 0.071, 18.179], [0.43, 1.499, 18.953], [2.13, 5.665, 18.676], [9.249, 0.314, 14.732], [3.895, 8.055, 14.974], [0.377, 2.241, 15.655], [7.414, 5.515, 22.838], [9.166, 6.812, 22.46], [3.914, 2.704, 22.881], [3.917, 4.148, 21.355], [2.164, 0.309, 20.868], [2.571, 6.618, 16.871], [3.917, 5.514, 22.83], [2.721, 10.467, 14.652], [8.164, 6.258, 16.949], [0.535, 8.053, 16.881], [4.41, 9.996, 16.6], [7.521, 7.584, 10.203], [8.317, 6.594, 14.13], [1.265, 9.374, 13.89], [8.299, 2.744, 15.061], [9.487, 9.059, 17.316], [0.486, 3.716, 12.619], [9.239, 5.193, 14.846], [5.162, 6.743, 13.924], [5.674, 7.625, 17.423], [2.385, 6.586, 14.954], [9.472, 3.718, 13.648], [2.283, 1.668, 15.452], [5.684, 4.644, 17.07], [4.033, 8.976, 11.473]]}, "structure_after_r2SCAN": {"cell_angstrom": [10.5, 10.5, 28.0], "elements": "O O Si O O O O Si O O O Si O O O Si O Si Si O O O O O O O Si O Si Si O O O Si O O Si O Si O Si O O O O Si O O Si O Si O O O O Si O O Si O O Si Si O O Si Si O Si Si O O O Hf O Hf O Hf Hf Hf Hf Hf O O O O O Hf O O O O O O O Hf O Hf O Hf O Hf O O Hf O Hf O Hf O O O Hf O O O O Hf O O O O O Hf O Hf Hf O O O Hf O Hf O O O O Hf O Hf O O O O O Ga O O Ga Mg O O O O Mg O Mg Mg Mg O Mg", "tags": "01110110011110011111010011011001010100000110011000001100011110110000110111122212122222121112121122212221112212111122212212121121121111112222212111111111111111111", "positions_angstrom": [[8.967, 6.445, 8.16], [1.031, 7.792, 15.022], [1.741, 2.931, 11.847], [5.021, 6.922, 9.597], [9.405, 0.626, 8.046], [7.306, 1.184, 12.659], [9.136, 4.831, 10.214], [9.169, 3.607, 6.291], [5.308, 5.463, 5.332], [5.667, 3.304, 13.351], [6.062, 10.206, 10.854], [9.584, 1.55, 15.575], [5.398, 7.572, 12.046], [7.286, 8.563, 7.924], [1.901, 3.538, 7.573], [2.034, 0.026, 11.061], [8.623, 0.315, 10.49], [2.051, 4.315, 8.988], [9.781, 10.365, 9.432], [2.914, 9.574, 9.773], [4.008, 9.13, 7.413], [3.63, 4.754, 9.159], [6.119, 5.39, 7.765], [0.86, 5.498, 8.833], [3.191, 3.21, 12.577], [7.99, 3.61, 12.183], [3.455, 10.267, 8.408], [6.588, 5.389, 11.067], [4.316, 9.638, 14.983], [6.698, 5.622, 6.213], [3.082, 10.198, 5.251], [0.728, 0.139, 10.019], [2.336, 0.606, 7.584], [7.531, 10.401, 11.582], [7.866, 4.524, 5.866], [1.49, 1.325, 11.981], [9.377, 0.523, 6.419], [7.292, 7.122, 5.857], [1.704, 3.716, 5.97], [3.676, 7.601, 5.117], [1.979, 0.696, 5.989], [2.108, 9.254, 12.111], [7.165, 10.0, 16.513], [3.804, 6.419, 7.297], [4.608, 0.813, 8.931], [4.13, 3.746, 13.765], [3.757, 0.609, 11.391], [8.884, 2.026, 5.967], [8.414, 7.812, 8.834], [9.402, 3.874, 7.876], [4.685, 5.792, 8.488], [0.396, 0.261, 5.842], [1.818, 3.335, 10.246], [3.898, 2.968, 15.193], [2.661, 4.949, 5.407], [9.754, 5.168, 8.781], [0.123, 4.007, 5.609], [8.778, 6.231, 12.348], [6.648, 2.644, 12.272], [3.897, 5.338, 13.987], [7.934, 9.242, 12.586], [7.172, 8.71, 6.29], [8.15, 5.096, 11.437], [5.846, 2.33, 10.875], [8.358, 9.813, 5.921], [4.127, 9.036, 5.796], [3.829, 6.07, 5.714], [2.122, 2.226, 5.414], [6.152, 6.932, 10.76], [5.04, 0.965, 10.48], [5.762, 9.239, 5.624], [9.659, 8.762, 9.16], [9.501, 3.969, 17.276], [7.867, 4.489, 15.944], [2.329, 4.065, 17.222], [4.192, 9.299, 21.268], [0.69, 5.418, 22.748], [2.439, 1.462, 22.372], [7.599, 9.917, 14.482], [7.687, 4.055, 21.278], [6.092, 5.816, 18.731], [2.44, 6.714, 22.376], [9.43, 5.465, 20.796], [7.692, 7.862, 22.803], [9.428, 0.214, 20.785], [0.69, 7.86, 22.799], [4.206, 9.625, 19.027], [0.689, 4.052, 21.274], [7.697, 9.71, 18.987], [5.585, 10.017, 14.082], [9.34, 1.317, 17.158], [5.942, 8.184, 20.987], [2.191, 9.144, 17.277], [2.438, 5.464, 20.793], [8.107, 8.084, 15.038], [7.882, 8.109, 17.243], [7.687, 2.61, 22.801], [7.689, 9.301, 21.268], [9.436, 2.938, 20.984], [9.332, 5.499, 18.677], [9.439, 8.184, 20.984], [0.688, 9.3, 21.27], [7.684, 0.168, 22.742], [0.682, 4.299, 19.188], [3.976, 8.026, 17.407], [0.717, 9.46, 19.246], [9.435, 1.464, 22.37], [5.938, 2.938, 20.987], [2.338, 0.109, 18.671], [5.941, 5.466, 20.795], [4.178, 4.224, 19.061], [7.821, 6.999, 19.049], [0.692, 2.928, 17.61], [5.598, 1.834, 17.91], [4.191, 0.165, 22.741], [2.441, 2.935, 20.982], [0.69, 2.608, 22.794], [9.613, -0.003, 18.663], [5.937, 0.215, 20.783], [4.19, 7.859, 22.799], [7.61, 4.425, 19.171], [2.44, 8.185, 20.984], [0.583, 6.639, 18.151], [5.941, 6.714, 22.381], [2.804, 1.594, 17.371], [4.344, 3.242, 17.298], [5.937, 1.46, 22.371], [6.871, 5.673, 14.551], [4.091, 6.779, 18.992], [0.681, 0.167, 22.741], [5.932, -0.008, 18.141], [0.688, 1.408, 18.888], [2.39, 5.563, 18.602], [9.488, 0.237, 14.652], [4.108, 7.989, 14.935], [0.612, 2.176, 15.555], [7.686, 5.418, 22.758], [9.438, 6.715, 22.38], [4.186, 2.607, 22.801], [4.19, 4.051, 21.275], [2.436, 0.212, 20.788], [2.827, 6.526, 16.812], [4.189, 5.417, 22.75], [2.92, 10.378, 14.618], [8.392, 6.168, 16.894], [0.773, 7.979, 16.851], [4.638, 9.905, 16.571], [7.536, 7.584, 10.199], [8.489, 6.547, 14.102], [1.379, 9.353, 13.906], [8.508, 2.649, 15.008], [9.732, 8.979, 17.261], [0.631, 3.757, 12.581], [9.422, 5.127, 14.763], [5.34, 6.677, 13.891], [5.93, 7.528, 17.367], [2.575, 6.541, 14.901], [9.602, 3.646, 13.572], [2.502, 1.597, 15.374], [5.921, 4.553, 16.997], [4.082, 8.995, 11.523]]}, "run_times": ["melt and quench of 2 cells with the learned potential PET-MAD, 64 runs (161 atoms): 2,047 to 5,762 s each on 4 vCPUs (AMD EPYC, Intel Xeon).", "r²SCAN relaxation, 128 runs (161 atoms): 95 to 1,109 s each on 16 vCPUs (AMD EPYC, Intel Xeon).", "HSE06 single point, 4 runs (161 atoms): 437 to 727 s each on 16 vCPUs (AMD EPYC, Intel Xeon)."]}